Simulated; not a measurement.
{"formula": "Ag2Sc2SnS6", "space_group": "C2/m", "property": "refractive index and optical absorption", "method": {"name": "r²SCAN by independent particles, moved to HSE06's gap, without excitons, local fields, phonons or spin–orbit coupling", "program": "dft", "known_error": "In our tests on 54 crystals with direct gaps over 1.2 eV, it missed the refractive index measured below the gap by 3% on average, while Abbe numbers were about a quarter too high, and absorption near the edge was often only half the measured."}, "notes": ["The onsets share the error of HSE06's gap. In our tests on 80 compounds of Cu or Ag, HSE06 missed the measured gap by 0.35 eV on average, and was usually too narrow.", "Coordinates of k are in the reciprocal axes of the conventional cell.", "The remaining notes are on the crystal's structure and ground state.", "r²SCAN puts Cu's and Ag's filled d levels too high, so such a compound's gap is typically 0.6 to 1.1 eV too narrow, and can close."], "caution": "Some of these results are doubtful; see the notes after them.", "structure": {"cell": {"a": 6.446, "b": 11.225, "c": 6.67, "beta": 102.64}, "sites": [["Ag", "4g", 0, 0.1522, 0], ["Sc", "4h", 0, 0.3336, 0.5], ["Sn", "2c", 0, 0, 0.5], ["S", "4i", 0.2766, 0, 0.2798], ["S", "8j", 0.2142, 0.1662, 0.7221]], "relaxed_in": "r²SCAN", "starting_structure": "a calculated one from the Alexandria database"}, "values": {"refractive_index_at_long_wavelengths": 2.72, "electronic_permittivity": 7.38, "refractive_index_at_589_nm": 3.06, "refractive_index_at_589_nm_by_polarisation": {"along c": 2.85, "perpendicular to the bc plane": 3.14, "along b": 3.19}, "birefringence_at_long_wavelengths": 0.093, "birefringence_at_589_nm": 0.341, "abbe_number": null, "onset_of_direct_absorption_at_1_per_μm_eV": 1.79, "onset_above_band_gap_eV": 0.26, "onset_of_direct_absorption_at_10_per_μm_eV": 2.54, "direct_absorption_at_589_nm_per_μm": 1.6, "efficiency_of_an_ideal_solar_cell_0.5_μm_thick_by_direct_absorption_percent": 20.6}, "ground_state": {"method": "r²SCAN", "program": "dft", "energy_above_hull_meV_per_atom": 34, "magnetic_order": "none"}, "notes_on_the_results": {"notes": ["Every transition is moved up by 0.64 eV, which makes the least direct gap 1.76 eV, as in HSE06. The band gap in HSE06 is 1.53 eV, and without phonons nothing is absorbed between the two.", "The transition across r²SCAN's least direct gap, at a point near k = (0.62, 0, −0.09), is weak: its Kane energy 2|p|²/m is 0.24 eV, as a mean over polarisations. The first transition at that point whose mean Kane energy is 1 eV or more lies 1.75 eV higher.", "Some polarisation reaches 1 per μm at 1.76 eV, and at 2.24 eV all of them do, a spread of 0.48 eV. The first polarisation lies nearly perpendicular to the ab plane and the last at 5° from a, 86° apart.", "Up to 9 eV, the mean ε₂, smoothed, has peaks of 6.5 at 3.7 eV and 9.9 at 5.7 eV.", "Light of 589 nm lies above the direct gap, so the index there is the real part of a complex one, which we haven't tested and which can change fast with the wavelength. The mean index rises by 0.3622 from 656 to 486 nm, for an Abbe number of 5.7, which doesn't count, since the crystal absorbs at or near those wavelengths.", "Sunlight (AM1.5G) offers 27.9 mA/cm² above the band gap of 1.53 eV, of which a film 500 nm thick on a mirror, with no reflection at its front, absorbs 18.3 by direct transitions. With only the radiative loss of a perfect absorber with that gap, a film's efficiency would be 20.6%."]}, "run_times": {"this_property": ["HSE06 single point with band energies (11 atoms, 80 k-points, bands at 6 k-points): 37 s on 16 vCPUs (AMD EPYC).", "r²SCAN single point with independent-particle optics, 2 runs (11 atoms, 160 k-points): 36 s (1 k-point for the optics, 27 empty bands) and 11 min (55 empty bands) on 4 vCPUs (AMD EPYC).", "Together these used 56 vCPU-minutes."]}}